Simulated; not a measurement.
{"formula": "Rb2Tl3GaBr6", "space_group": "C2/m", "property": "electric field gradients and quadrupole couplings", "method": {"name": "r²SCAN+rVV10", "program": "dft", "known_error": "In our tests on 74 crystals, 83 quadrupole couplings of various elements lay typically 10% from the measured ones, and within 25% four times in five, though small ones can be far off."}, "notes": ["The gradients are for atoms at rest. Vzz is the tensor's principal value of largest size. A coupling is the size of eQVzz/h, for the isotope's tabulated quadrupole moment Q (Stone, IAEA, INDC(NDS)-0833, 2021). A site's number counts its element's sites in the structure's order.", "Spin–orbit coupling is left out, which can move the gradients at and beside Tl. In our tests it moved some heavy elements' by next to nothing, and Bi's in Bi₂Se₃ by over half.", "We haven't compared a gradient at Tl1 and Tl2 with measurement, so the known error doesn't cover it.", "The remaining notes are on the crystal's structure and ground state.", "Without spin–orbit coupling, the gap in r²SCAN+rVV10 of a halide of Tl or Pb is typically about 10% too narrow.", "With spin–orbit coupling a gap in r²SCAN+rVV10 is usually too narrow, so it needn't be nearer the real one than the gap without."], "values": {"sites": {"Rb": {"Vzz_1e21_V_per_m2": -0.67, "asymmetry": 0.39, "isotope": "87Rb", "quadrupole_coupling_size_MHz": 2.18, "highest_NQR_line_MHz": 1.12}, "Tl1": {"Vzz_1e21_V_per_m2": -3.45, "asymmetry": 0.35}, "Tl2": {"Vzz_1e21_V_per_m2": 1.8, "asymmetry": 0.17}, "Ga": {"Vzz_1e21_V_per_m2": -1.32, "asymmetry": 0.23, "isotope": "69Ga", "quadrupole_coupling_size_MHz": 5.45, "highest_NQR_line_MHz": 2.75}, "Br1": {"Vzz_1e21_V_per_m2": 3.95, "asymmetry": 0.03, "Vzz_axis": "along its bonds to Ga and Tl", "isotope": "79Br", "quadrupole_coupling_size_MHz": 29.4, "highest_NQR_line_MHz": 14.7}, "Br2": {"Vzz_1e21_V_per_m2": 0.59, "asymmetry": 0.15, "Vzz_axis": "at 16° to its shortest bond (to Tl)", "isotope": "79Br", "quadrupole_coupling_size_MHz": 4.41, "highest_NQR_line_MHz": 2.22}, "Br3": {"Vzz_1e21_V_per_m2": -3.78, "asymmetry": 0.03, "Vzz_axis": "along its bonds to Rb and Tl", "isotope": "79Br", "quadrupole_coupling_size_MHz": 28.3, "highest_NQR_line_MHz": 14.1}}}, "structure": {"cell": {"a": 20.388, "b": 4.684, "c": 9.372, "beta": 103.35}, "sites": [["Rb", "4i", 0.3367, 0, 0.1693], ["Tl", "2a", 0, 0, 0], ["Tl", "4i", 0.3305, 0, 0.6612], ["Ga", "2c", 0, 0, 0.5], ["Br", "4i", 0.1572, 0, 0.5745], ["Br", "4i", 0.1656, 0, 0.0887], ["Br", "4i", 0.4947, 0, 0.736]], "relaxed_in": "r²SCAN+rVV10", "starting_structure": "a calculated one from the Alexandria database"}, "ground_state": {"method": "r²SCAN+rVV10", "program": "dft", "energy_above_hull_meV_per_atom": 74, "magnetic_order": "none"}, "notes_on_the_results": {"notes": ["By Löwdin's projections, Br1's p orbital along the axis of Vzz holds 1.78 electrons, and the two across it 1.85 each on average; Br2's p orbital along the axis of Vzz holds 1.85 electrons, and the two across it 1.86 each on average; Br3's p orbital along the axis of Vzz holds 1.85 electrons, and the two across it 1.79 each on average. These counts move charge from anions to cations, so they compare only between sites with like neighbours, and to about 0.03 electron. In our tests an imbalance of under 0.2 electron followed the gradient poorly."]}, "run_times": {"this_property": ["r²SCAN+rVV10 single point with electric field gradients (12 atoms, 96 k-points): 16 s on 16 vCPUs (Intel Xeon).", "r²SCAN+rVV10 single point (12 atoms, 96 k-points): 25 s on 16 vCPUs (Intel Xeon).", "Together these used 11 vCPU-minutes."]}}